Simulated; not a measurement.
{"material": "amorphous Sn₇₅W₁₃In₁₂ oxide", "family": "amorphous oxide semiconductors", "design": {"base": "Sn", "second": "W", "second_percent": 13, "third": "In", "third_percent": 12, "fourth": null, "fourth_percent": 0}, "nominal_atomic_percent": {"In": 3.91, "O": 67.43, "Sn": 24.43, "W": 4.23}, "method": "One cell of this glass, which learned potentials quenched from the melt and DFT then relaxed. One cell's values scatter about the glass's. Springs kept the hot anions from pairing. So fast a quench leaves more disorder than a real glass has, and the composition may really crystallise or unmix. VASP then calculated the cells in r²SCAN+rVV10 at one k-point, without spin. A cell counts as relaxed if no force is over 0.15 eV/Å. A learned potential proposes how the ions follow a strain or a field, and directions in which it slides are pinned. That can leave one cell's modulus a fifth too high. The moduli are Voigt's averages, an upper bound. Neighbours are counted within 1.32 times the cation's usual distance to its three nearest anions, and their means are over the cations. The mean bond length averages each kind of bond's median. The formation energy is from the elements' crystals and molecules, whose runs had their own cutoff and k-meshes, with no correction. The electrons' responses are plain r²SCAN's. ε∞ is from our DFT code, by perturbation theory on a 3×3×3 mesh, with the cells as VASP had relaxed them. The ions' part of κ is VASP's, with Born charges from a finite field at one k-point. The spectrum is VASP's, of independent electrons on a 3×3×3 mesh, with the empty bands raised by HSE06's shift. Tauc's line is fitted where α is 30,000 to 200,000 per cm, and no gap is given where it ends well below the cells' lowest transitions. The index is at 633 nm, from our DFT code's ε∞, with that spectrum's dispersion.", "check_against_measurements": {"summary": "Against measurements on dense films and bulk glasses of oxides and oxynitrides, this method's mean error, and its root-mean-square error in a change, were: density 1% low and 5% (45 cases); Young's modulus 18% low and 21% (29 cases); index 1% high and 3% (34 cases); dielectric constant κ 3% low and 37% (76 cases); Tauc gap 13% low and 23% (31 cases, and 1 with no value). Over amorphous materials of all sorts, they were 1% high and 2% for 50 bond lengths, and 1% high and 13% for 53 coordination numbers. No formation energy or thermal conductivity was compared. Those cases had ε∞ from VASP's finite field at one k-point, so the index and κ with our DFT code's ε∞ haven't been compared with measurements.", "properties": {"density": {"bar": "met", "least_change_taken_as_resolved": "12%"}, "Young's modulus": {"bar": "missed, with an error in a change of 21% (23% among films), against a bar of 11% and 64% for predicting no change", "least_change_taken_as_resolved": "26%"}, "refractive index": {"bar": "missed, with an error in a change of 4.1% among films, against a bar of 3.5% and 19% for predicting no change", "least_change_taken_as_resolved": "7%"}, "dielectric constant κ": {"bar": "missed, with an error in a change of 37% (45% among films), against a bar of 15% and 90% for predicting no change", "least_change_taken_as_resolved": "57%"}, "mean bond length": {"bar": "missed, with an error in a change of 2.7% among films, against a bar of 2% and 22% for predicting no change", "least_change_taken_as_resolved": "4%"}, "mean coordination number": {"bar": "missed, with an error in a change of 13% (15% among films), against a bar of 10% and 69% for predicting no change", "least_change_taken_as_resolved": "17%"}}}, "atoms_in_the_cell": {"In": 4, "O": 66, "Sn": 24, "W": 4}, "density_g_per_cm3": 6.679, "youngs_modulus_gpa": 133.114, "mean_coordination": 5.812, "mean_bond_length_angstrom": 2.053, "formation_energy_ev_per_atom": -1.831, "static_dielectric_constant": 15.609, "refractive_index": 2.134, "tauc_gap_ev": 3.016, "bulk_modulus_gpa": 112.202, "shear_modulus_gpa": 51.109, "electronic_dielectric_constant": 4.338, "hse06_gap_between_levels_at_gamma_ev": 2.612, "failures": [], "structure_from_the_learned_potential": {"cubic_cell_side_angstrom": 10.848, "positions_angstrom": {"In": [[5.578, 8.283, 0.379], [7.006, 8.721, 4.159], [2.698, 6.089, 0.875], [7.219, 5.792, 6.041]], "O": [[8.642, 10.142, 7.577], [3.155, 0.487, 9.515], [9.542, 6.764, 6.198], [0.989, 6.301, 8.127], [4.962, 1.178, 2.741], [1.558, 7.092, 5.51], [5.147, 9.274, 3.434], [3.335, 2.652, 0.401], [9.908, 7.98, 8.487], [4.142, 3.449, 8.447], [8.635, 2.031, 7.526], [0.661, 8.903, 3.307], [1.479, 7.791, 0.375], [4.218, 6.499, 4.253], [1.447, 9.237, 8.8], [0.13, 0.9, 4.016], [2.328, 1.549, 3.021], [0.356, 2.309, 6.412], [5.786, 6.999, 9.367], [6.094, 4.046, 5.992], [3.385, 5.263, 10.016], [3.54, 6.727, 7.718], [10.176, 6.67, 3.637], [5.605, 1.748, 5.19], [7.928, 0.284, 0.126], [1.329, 3.383, 8.9], [6.73, 6.595, 1.202], [9.34, 8.07, 1.534], [3.193, 3.678, 4.019], [10.131, 9.74, 10.253], [6.984, 6.642, 4.081], [2.06, 6.686, 2.926], [0.484, 9.245, 6.489], [2.784, 9.618, 1.821], [7.538, 10.021, 2.424], [7.672, 8.427, 10.511], [8.231, 1.321, 5.149], [4.319, 7.299, 1.734], [3.192, 1.491, 5.805], [5.768, 1.388, 7.764], [8.976, 9.36, 4.627], [3.938, 8.509, 9.853], [7.976, 5.946, 8.049], [5.782, 1.973, 10.733], [5.352, 10.334, 0.412], [5.905, 3.873, 3.091], [6.686, 4.402, 10.177], [9.49, 5.81, 10.029], [10.008, 10.645, 1.895], [0.598, 2.723, 0.809], [2.838, 9.875, 4.498], [8.456, 4.273, 4.894], [9.581, 3.106, 9.649], [6.117, 7.512, 6.709], [1.304, 0.188, 0.439], [2.867, 4.344, 6.347], [6.227, 10.14, 5.596], [0.234, 1.047, 8.742], [5.9, 9.677, 8.495], [7.806, 1.819, 2.716], [10.184, 4.467, 7.497], [4.278, 4.688, 1.507], [3.749, 9.094, 7.078], [9.023, 4.311, 1.91], [0.749, 4.188, 4.353], [0.623, 5.47, 1.258]], "Sn": [[2.407, 9.515, 10.575], [10.23, 4.175, 0.333], [7.48, 6.184, 10.171], [9.033, 0.322, 3.572], [3.373, 8.311, 3.297], [4.847, 3.822, 10.368], [5.611, 5.843, 2.733], [1.197, 10.779, 2.492], [1.698, 1.866, 10.239], [9.853, 4.742, 3.602], [3.846, 2.82, 2.369], [6.513, 0.797, 1.479], [2.027, 8.052, 7.273], [4.537, 0.077, 4.62], [10.571, 8.155, 4.99], [1.55, 2.266, 4.809], [2.55, 4.903, 8.251], [7.342, 0.492, 6.794], [10.475, 9.993, 8.244], [0.273, 7.378, 1.939], [2.482, 5.473, 4.634], [7.061, 2.89, 4.369], [5.142, 0.48, 9.482], [4.556, 2.854, 6.579]], "W": [[10.227, 2.656, 7.969], [9.848, 6.292, 7.989], [8.843, 9.593, 0.566], [5.047, 8.107, 8.007]]}}, "structure_relaxed_by_dft": {"cubic_cell_side_angstrom": 10.823, "positions_angstrom": {"In": [[5.559, 8.258, 0.363], [6.976, 8.692, 4.184], [2.685, 6.061, 0.887], [7.256, 5.772, 6.032]], "O": [[8.616, 10.123, 7.601], [3.147, 0.495, 9.47], [9.481, 6.748, 6.203], [0.989, 6.312, 8.119], [4.951, 1.161, 2.741], [1.553, 7.076, 5.5], [5.136, 9.26, 3.434], [3.319, 2.644, 0.395], [9.891, 7.999, 8.46], [4.121, 3.445, 8.431], [8.602, 2.046, 7.495], [0.631, 8.886, 3.308], [1.463, 7.765, 0.368], [4.223, 6.478, 4.25], [1.451, 9.225, 8.771], [0.115, 0.907, 4.008], [2.325, 1.533, 3.018], [0.359, 2.286, 6.405], [5.759, 6.981, 9.312], [6.088, 4.046, 5.993], [3.392, 5.281, 9.992], [3.547, 6.738, 7.675], [10.148, 6.637, 3.635], [5.574, 1.751, 5.17], [7.896, 0.274, 0.098], [1.301, 3.424, 8.907], [6.719, 6.558, 1.177], [9.298, 8.018, 1.505], [3.216, 3.657, 4.026], [10.127, 9.717, 10.235], [6.988, 6.616, 4.067], [2.05, 6.661, 2.926], [0.478, 9.262, 6.453], [2.766, 9.574, 1.822], [7.519, 9.976, 2.402], [7.651, 8.405, 10.448], [8.197, 1.287, 5.142], [4.317, 7.277, 1.727], [3.17, 1.482, 5.823], [5.749, 1.401, 7.756], [8.942, 9.331, 4.628], [3.935, 8.506, 9.804], [7.959, 5.942, 8.052], [5.772, 1.975, 10.724], [5.327, 10.306, 0.416], [5.918, 3.855, 3.077], [6.67, 4.386, 10.145], [9.49, 5.8, 9.987], [9.98, 10.615, 1.875], [0.607, 2.701, 0.829], [2.812, 9.837, 4.5], [8.461, 4.238, 4.881], [9.527, 3.096, 9.634], [6.132, 7.508, 6.665], [1.31, 0.189, 0.444], [2.853, 4.345, 6.338], [6.196, 10.111, 5.616], [0.233, 1.068, 8.737], [5.91, 9.674, 8.468], [7.802, 1.804, 2.707], [10.15, 4.472, 7.449], [4.267, 4.665, 1.514], [3.761, 9.116, 7.03], [8.979, 4.285, 1.892], [0.764, 4.158, 4.322], [0.602, 5.45, 1.262]], "Sn": [[2.398, 9.484, 10.551], [10.208, 4.138, 0.333], [7.457, 6.172, 10.119], [9.009, 0.3, 3.566], [3.375, 8.282, 3.294], [4.833, 3.812, 10.345], [5.618, 5.821, 2.726], [1.187, 10.748, 2.486], [1.69, 1.859, 10.202], [9.84, 4.71, 3.575], [3.839, 2.795, 2.364], [6.501, 0.786, 1.48], [2.042, 8.085, 7.224], [4.511, 0.067, 4.642], [10.528, 8.123, 4.993], [1.548, 2.249, 4.805], [2.549, 4.919, 8.235], [7.316, 0.488, 6.803], [10.462, 9.998, 8.223], [0.26, 7.366, 1.939], [2.487, 5.457, 4.626], [7.053, 2.87, 4.366], [5.128, 0.481, 9.468], [4.548, 2.856, 6.564]], "W": [[10.194, 2.68, 7.943], [9.847, 6.295, 8.016], [8.816, 9.564, 0.555], [5.053, 8.105, 7.961]]}}, "run_times": ["r²SCAN response to a field in our DFT code, 4 runs (98 atoms): 28 to 36 s each on one H100."]}